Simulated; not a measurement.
{"material": "amorphous SiO₂/largely crystalline HfO₂ with an oxide layer of 75% B and 25% La", "family": "dipole layers between amorphous silica and largely crystalline hafnia", "design": {"dopant": "B", "codopant": "La", "share": 25}, "added_cations_1e14_per_cm2": {"B": 5.44, "La": 1.81}, "method": "Learned potentials made this structure. NEP89 quenched the two films, and PET-MAD relaxed them, and then, with every mass set to 25 u, melted the middle of the stack at 5000 K, held it at 3200 K for 4.5 ps, cooled it to 1400 K in 9 ps and then to 100 K, and relaxed it. r²SCAN at 500 eV (PAW, Γ point, dipole correction) then relaxed it for up to 12 steps, towards 0.12 eV/Å. Atoms tagged 0 stayed where the potentials put them, and those tagged 2 moved as one body. The undoped stacks' and crystalline oxides' values were calculated beforehand in the DFT code, with the same PAW files. A threshold shift is the vacuum step of a blank, which is the same stack with a layer of HfO₂, less this stack's.", "check_against_measurements": "This method missed its check: for six elements, differences between mean shifts were 0.32 V off, where 0.25 was allowed and predicting no change gives 0.44. That supports a large change's direction, and not its size. The other quantities are unchecked.", "limits": "There is no silicon channel, gate metal or fixed charge, and the layer was put at the interface by hand. The potentials have no explicit long-range electrostatics. PET-MAD's energies favour large dipoles more than r²SCAN's do, so it probably exaggerates differences between layers. The slab's free faces can set its gap. The melt's height is fixed by an assumed volume for each oxide, which the added thickness mostly repeats.", "note": "This is one small glass. Its step scatters from glass to glass by 0.6 to 1.2 V, depending on the layer, so only the mean of many is a prediction. A state's shares are as the DFT code divides it among the atoms, and another division would give other shares.", "zero_of_the_shifts": "The blank only adds HfO₂ to HfO₂, which should shift nothing, yet its vacuum step lies 0.26 ± 0.05 V from that of the stack with no layer, for an unknown cause. So the zero of these shifts is unsure by about that much, and those from the blank were mostly more negative than the measured ones.", "threshold_shift_of_all_cells_V": {"mean": -0.348, "standard_error": 0.078, "cells": 126, "mean_from_the_stack_with_no_layer": -0.085}, "r2SCAN": {"vacuum_step_hafnia_less_silica_eV": -0.232, "slab_gap_eV": 4.343, "highest_filled_state_shares": {"O": 0.95, "Si": 0.0, "Hf": 0.05, "B": 0.0, "La": 0.0}, "lowest_empty_state_shares": {"O": 0.31, "Si": 0.05, "Hf": 0.17, "B": 0.01, "La": 0.46}, "threshold_shift_V": -1.395, "largest_force_left_eV_per_angstrom": 0.115, "dopants": {"B": {"effective_coordination_number": 2.9, "oxygen_bond_angstrom": 1.374, "share_of_its_oxygens_on_Si": 0.0, "share_of_its_oxygens_on_Hf": 0.64}, "La": {"effective_coordination_number": 4.67, "oxygen_bond_angstrom": 2.43, "share_of_its_oxygens_on_Si": 0.1, "share_of_its_oxygens_on_Hf": 0.6}}, "Si_O_Si_bridges": 47, "oxygens_on_one_Si": 2, "O_O_bonds": 0}, "structure_from_the_learned_potentials": {"cell_angstrom": [10.5, 10.5, 29.0], "elements": "O O O Si O Si Si Si O O O O O O Si O Si Si O O O O O O Si O Si O O Si Si Si O Si O O O Si Si O O O O O O O O Si O O O Si O Si O O O O O O Si O Si O Si O Si O Si O Si O O O O O O O Hf O O O O O O Hf Hf Hf O Hf O Hf O O Hf O O O O O O O O O O Hf O O Hf O O O O Hf O Hf Hf O O O O Hf O Hf O O Hf O O O Hf Hf O O Hf Hf Hf Hf O Hf Hf O O Hf O B O O B B La O O O La O B O B O B O O O", "tags": "10100011111111100111100011000101010111110011101110101110000000100111000011211211212212221111122212121121122211221111222221211221111121222221222111111111111111111111", "positions_angstrom": [[5.654, 7.847, 11.488], [4.009, 0.845, 5.824], [1.116, 1.416, 12.149], [4.506, 9.771, 5.939], [3.148, 3.468, 6.291], [2.521, 4.906, 6.887], [3.352, 4.975, 9.855], [9.11, 2.97, 9.352], [5.261, 10.469, 12.317], [10.058, 5.882, 11.032], [9.237, 2.403, 12.578], [10.203, 9.496, 12.231], [2.195, 5.719, 10.692], [8.567, 7.358, 12.471], [5.254, 1.591, 12.162], [4.399, 2.02, 8.184], [7.486, 9.611, 6.13], [3.942, 2.027, 9.741], [4.73, 7.967, 15.602], [3.035, 0.809, 10.385], [7.573, 9.7, 11.92], [7.993, 0.663, 5.989], [10.472, 0.589, 6.373], [8.596, 8.468, 5.716], [6.067, 9.423, 11.403], [7.371, 6.123, 10.446], [9.773, 7.464, 6.272], [3.448, 8.718, 5.227], [9.188, 4.302, 8.401], [2.564, 0.782, 11.959], [3.411, 1.947, 6.886], [8.525, 5.981, 11.577], [0.634, 7.739, 5.382], [0.228, 2.75, 11.935], [2.069, 1.305, 7.544], [2.359, 9.795, 12.59], [1.219, 7.397, 12.59], [8.873, 8.8, 11.706], [0.995, 6.688, 11.128], [7.872, 3.061, 10.426], [2.666, 6.396, 6.179], [0.243, 10.16, 8.769], [9.017, 8.588, 10.097], [3.154, 3.395, 10.108], [1.005, 3.883, 12.745], [9.349, 5.873, 6.199], [5.865, 9.847, 9.855], [1.007, 8.976, 13.077], [1.012, 7.9, 10.04], [8.902, 1.745, 8.267], [5.298, 2.031, 10.613], [9.834, 4.478, 6.912], [4.776, 5.512, 10.444], [7.881, 3.113, 12.065], [10.435, 2.891, 10.307], [1.863, 9.152, 7.068], [10.144, 7.732, 7.848], [6.03, 9.548, 5.357], [9.42, 3.087, 6.107], [0.948, 4.583, 7.061], [9.185, 1.55, 6.667], [3.348, 5.159, 8.245], [5.858, 6.699, 10.318], [7.209, 9.273, 7.693], [2.166, 7.961, 5.953], [6.551, 2.403, 12.748], [10.356, 8.626, 9.17], [8.065, 4.708, 12.501], [1.078, 0.036, 7.429], [4.611, 9.432, 7.536], [5.838, 8.989, 8.491], [5.655, 7.423, 8.879], [2.82, 1.085, 19.004], [2.95, 8.517, 19.528], [1.654, 4.268, 23.72], [5.758, 7.86, 20.204], [8.36, 6.958, 19.422], [4.093, 0.759, 23.77], [6.16, 9.141, 16.273], [8.313, 3.111, 18.685], [1.689, 2.522, 21.764], [1.509, 6.153, 18.499], [1.652, 0.768, 23.717], [6.905, 7.763, 23.721], [5.363, 0.681, 20.156], [5.53, 4.263, 22.247], [0.282, 4.265, 22.245], [8.198, 6.012, 23.345], [0.21, 4.27, 20.144], [2.941, 0.625, 17.131], [4.406, 9.87, 17.431], [10.247, 6.056, 19.364], [10.135, 2.876, 15.87], [4.095, 4.261, 23.771], [5.53, 0.761, 22.248], [9.343, 0.764, 23.773], [7.443, 5.166, 17.718], [1.691, 9.513, 21.763], [4.684, 6.193, 18.612], [9.346, 4.263, 23.77], [0.61, 9.197, 14.604], [0.326, 7.821, 20.186], [9.662, 2.516, 21.955], [9.681, 9.326, 18.442], [1.1, 3.022, 17.718], [8.196, 9.511, 23.346], [9.666, 9.516, 21.957], [4.413, 2.511, 21.957], [4.731, 9.444, 19.396], [9.705, 4.592, 17.499], [6.94, 6.014, 21.761], [9.664, 6.014, 21.951], [0.063, 7.291, 16.441], [1.675, 2.701, 19.664], [6.635, 9.197, 18.274], [6.713, 2.214, 19.559], [8.195, 2.513, 23.348], [4.415, 9.51, 21.955], [6.941, 9.508, 21.764], [6.905, 4.265, 23.717], [1.654, 7.762, 23.714], [5.797, 2.2, 15.87], [1.691, 6.01, 21.758], [8.077, 9.266, 19.654], [6.414, 5.795, 15.08], [4.415, 6.011, 21.954], [0.279, 0.767, 22.247], [9.209, 0.674, 15.961], [0.528, 0.826, 20.147], [6.022, 0.32, 15.337], [1.121, 9.579, 19.394], [3.047, 6.09, 19.667], [9.346, 7.762, 23.767], [8.088, 8.411, 15.936], [0.282, 7.762, 22.242], [5.533, 7.761, 22.248], [2.946, 6.01, 23.343], [2.945, 2.513, 23.346], [4.095, 7.76, 23.771], [6.49, 5.99, 19.454], [2.946, 9.51, 23.345], [6.938, 2.512, 21.764], [6.902, 0.762, 23.717], [10.003, 9.355, 16.324], [1.122, 5.376, 15.54], [3.71, 7.084, 15.559], [1.307, 9.99, 17.309], [3.516, 1.957, 15.822], [0.046, 3.474, 17.037], [8.988, 1.998, 15.818], [8.554, 6.069, 15.584], [7.79, 2.63, 15.682], [6.027, 4.182, 20.132], [5.066, 3.821, 14.804], [2.436, 3.771, 14.561], [3.964, 5.802, 15.038], [8.379, 4.208, 17.971], [7.984, 0.668, 19.767], [1.234, 6.64, 16.018], [3.003, 4.132, 19.845], [5.246, 5.171, 14.977], [5.765, 2.188, 17.787], [3.696, 1.806, 12.727], [2.436, 7.371, 15.971]]}, "structure_after_r2SCAN": {"cell_angstrom": [10.5, 10.5, 29.0], "elements": "O O O Si O Si Si Si O O O O O O Si O Si Si O O O O O O Si O Si O O Si Si Si O Si O O O Si Si O O O O O O O O Si O O O Si O Si O O O O O O Si O Si O Si O Si O Si O Si O O O O O O O Hf O O O O O O Hf Hf Hf O Hf O Hf O O Hf O O O O O O O O O O Hf O O Hf O O O O Hf O Hf Hf O O O O Hf O Hf O O Hf O O O Hf Hf O O Hf Hf Hf Hf O Hf Hf O O Hf O B O O B B La O O O La O B O B O B O O O", "tags": "10100011111111100111100011000101010111110011101110101110000000100111000011211211212212221111122212121121122211221111222221211221111121222221222111111111111111111111", "positions_angstrom": [[5.702, 7.839, 11.484], [4.009, 0.845, 5.824], [1.185, 1.422, 12.113], [4.506, 9.771, 5.939], [3.148, 3.468, 6.291], [2.521, 4.906, 6.887], [3.4, 4.98, 9.852], [9.135, 2.967, 9.345], [5.314, 10.47, 12.294], [10.105, 5.887, 10.966], [9.308, 2.394, 12.541], [10.277, 9.51, 12.104], [2.256, 5.748, 10.668], [8.652, 7.354, 12.452], [5.321, 1.586, 12.127], [4.399, 2.02, 8.184], [7.486, 9.611, 6.13], [3.992, 2.043, 9.741], [4.8, 8.075, 15.271], [3.086, 0.814, 10.328], [7.62, 9.687, 11.913], [7.993, 0.663, 5.989], [10.472, 0.589, 6.373], [8.596, 8.468, 5.716], [6.113, 9.412, 11.396], [7.415, 6.134, 10.428], [9.773, 7.464, 6.272], [3.448, 8.718, 5.227], [9.188, 4.302, 8.401], [2.63, 0.791, 11.902], [3.411, 1.947, 6.886], [8.586, 5.988, 11.537], [0.634, 7.739, 5.382], [0.29, 2.751, 11.888], [2.069, 1.305, 7.544], [2.449, 9.785, 12.471], [1.251, 7.41, 12.545], [8.923, 8.802, 11.674], [1.038, 6.694, 11.09], [7.912, 3.074, 10.424], [2.666, 6.396, 6.179], [0.243, 10.16, 8.769], [9.015, 8.556, 10.066], [3.209, 3.406, 10.13], [1.049, 3.915, 12.651], [9.349, 5.873, 6.199], [5.892, 9.842, 9.852], [1.082, 9.011, 12.968], [1.048, 7.906, 10.0], [8.902, 1.745, 8.267], [5.369, 2.026, 10.577], [9.834, 4.478, 6.912], [4.833, 5.494, 10.429], [7.951, 3.116, 12.063], [10.48, 2.872, 10.26], [1.863, 9.152, 7.068], [10.144, 7.732, 7.848], [6.03, 9.548, 5.357], [9.42, 3.087, 6.107], [0.948, 4.583, 7.061], [9.185, 1.55, 6.667], [3.348, 5.159, 8.245], [5.897, 6.698, 10.312], [7.209, 9.273, 7.693], [2.166, 7.961, 5.953], [6.61, 2.405, 12.72], [10.367, 8.624, 9.166], [8.159, 4.715, 12.475], [1.078, 0.036, 7.429], [4.611, 9.432, 7.536], [5.838, 8.989, 8.491], [5.655, 7.423, 8.879], [2.944, 1.12, 18.72], [3.055, 8.507, 19.256], [1.762, 4.251, 23.442], [5.854, 7.836, 19.926], [8.451, 6.93, 19.127], [4.201, 0.742, 23.491], [6.241, 9.195, 16.015], [8.404, 3.132, 18.379], [1.798, 2.504, 21.485], [1.602, 6.149, 18.239], [1.761, 0.75, 23.438], [7.014, 7.745, 23.442], [5.483, 0.668, 19.88], [5.639, 4.245, 21.968], [0.391, 4.247, 21.966], [8.307, 5.994, 23.066], [0.304, 4.251, 19.872], [3.04, 0.614, 16.871], [4.509, 9.879, 17.178], [10.338, 6.038, 19.099], [10.22, 2.975, 15.616], [4.204, 4.244, 23.492], [5.639, 0.743, 21.969], [9.452, 0.746, 23.494], [7.489, 5.164, 17.396], [1.8, 9.495, 21.484], [4.767, 6.177, 18.318], [9.455, 4.246, 23.492], [0.705, 9.32, 14.467], [0.421, 7.804, 19.916], [9.77, 2.498, 21.676], [9.766, 9.326, 18.223], [1.211, 3.124, 17.433], [8.305, 9.493, 23.067], [9.775, 9.499, 21.678], [4.522, 2.493, 21.678], [4.841, 9.434, 19.133], [9.782, 4.665, 17.254], [7.049, 5.996, 21.483], [9.773, 5.996, 21.673], [0.146, 7.368, 16.208], [1.778, 2.708, 19.38], [6.733, 9.191, 18.013], [6.84, 2.21, 19.298], [8.304, 2.495, 23.069], [4.524, 9.492, 21.676], [7.05, 9.49, 21.485], [7.014, 4.248, 23.439], [1.763, 7.744, 23.436], [5.894, 2.262, 15.642], [1.8, 5.992, 21.48], [8.156, 9.263, 19.42], [6.503, 5.904, 14.764], [4.524, 5.993, 21.676], [0.388, 0.749, 21.968], [9.314, 0.768, 15.773], [0.652, 0.821, 19.872], [6.156, 0.384, 15.106], [1.224, 9.559, 19.15], [3.144, 6.093, 19.398], [9.455, 7.744, 23.488], [8.174, 8.46, 15.682], [0.391, 7.745, 21.964], [5.642, 7.743, 21.969], [3.055, 5.993, 23.064], [3.054, 2.495, 23.067], [4.204, 7.743, 23.492], [6.574, 5.972, 19.154], [3.055, 9.492, 23.066], [7.047, 2.494, 21.486], [7.011, 0.744, 23.439], [10.049, 9.429, 16.151], [1.205, 5.45, 15.355], [3.786, 7.18, 15.281], [1.39, 10.014, 17.094], [3.631, 1.97, 15.59], [0.139, 3.573, 16.778], [9.084, 2.086, 15.587], [8.66, 6.138, 15.28], [7.883, 2.707, 15.43], [6.135, 4.172, 19.848], [5.153, 3.916, 14.63], [2.536, 3.823, 14.461], [4.046, 5.893, 14.782], [8.448, 4.24, 17.679], [8.11, 0.664, 19.507], [1.322, 6.724, 15.804], [3.099, 4.137, 19.594], [5.335, 5.274, 14.729], [5.872, 2.188, 17.541], [3.758, 1.812, 12.659], [2.521, 7.458, 15.728]]}, "run_times": ["melt and quench of 2 cells with the learned potential PET-MAD, 64 runs (164 atoms): 2,804 to 8,060 s each on 4 vCPUs (AMD EPYC, Intel Xeon).", "r²SCAN relaxation, 128 runs (164 atoms): 140 to 1,223 s each on 16 vCPUs (AMD EPYC, Intel Xeon).", "HSE06 single point, 4 runs (164 atoms): 433 to 554 s each on 16 vCPUs (AMD EPYC)."]}